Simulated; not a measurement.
{"formula": "GeO2", "space_group": "P4_12_12", "property": "point defect", "of": {"defect": "Sb on Ge's site"}, "method": {"name": "r²SCAN supercell at one k-point, searched from several starting structures in PBEsol, relaxed in VASP, given its energies by single points in our DFT code, corrected for its size, and set against HSE06's band edges", "program": "VASP 6.6.1 for the supercells' structures, with our DFT code for their energies, our DFT code for the band edges and the permittivity, and pydefect 0.10.1 for the correction", "known_error": "Twenty donors' levels were 0.15 eV from measured ones on average, but the seven deeper than 0.1 eV were 0.4 off and the worst 1.4; formation energies were 0.5 eV off for Schottky and Frenkel pairs, nearly all in halides, and a like calculation of neutral oxygen vacancies was 0.8 eV off. All those tests but the oxygen vacancies' had VASP's energies for the supercells, and not our DFT code's. The cells weren't relaxed again in our DFT code, which would usually change the energies only slightly. A capture's relaxation and emission peak are more sensitive to that."}, "notes": ["Charges from +1 to −1 were calculated, in a supercell of 48 atoms whose images lie 10.0 Å apart. There, at one mean-value k-point, away from Γ, VASP relaxed eleven defect structures with PBEsol, and then, with r²SCAN, the best at each charge that the defect held. A relaxation stops, often at its first step in the second functional, once it is predicted to gain under 4 meV more in the first or 8 meV in the second, and that gain is counted. One that runs out of steps may have up to 50 meV left. The size correction (after Kumagai and Oba) uses a static permittivity of 4.7 to 5.7 by axis.", "The remaining notes are on the crystal's structure and ground state.", "The gap in r²SCAN is typically 20 to 30% too narrow, by our tests."], "caution": "Some of these results are doubtful; see the notes after them.", "structure": {"cell": {"a": 4.98, "c": 7.11}, "sites": [["Ge", "4a", 0.1742, 0.1742, 0], ["O", "8b", 0.1671, 0.7742, 0.4573]], "relaxed_in": "r²SCAN", "starting_structure": "a calculated one from the Materials Project"}, "values": {"host_band_gap_eV": 5.45, "stable_charges": [1, 0, -1], "transition_levels": [{"charges": "+1/0", "above_valence_band_eV": 3.66, "below_conduction_band_eV": 1.79}, {"charges": "0/-1", "above_valence_band_eV": 3.82, "below_conduction_band_eV": 1.63}], "formation_energy_with_fermi_level_at_valence_band_top_eV": {"+1": -1.57, "0": 2.09, "-1": 5.91}, "formation_energy_with_fermi_level_in_mid_gap_eV": 1.15, "growth_for_these_energies": {"favours_the_defect": "most", "chemical_potentials_from_elements_at_0_K_eV": {"Sb": -1.07, "Ge": -1.81}, "in_equilibrium_with": ["solid SbO₂ from the Materials Project"]}, "unpaired_electrons": {"+1": 0, "0": 1, "-1": 0}, "capture_of_a_carrier": {"charge_before": 0, "captures": "hole", "zero_phonon_line_eV": 3.66, "relaxation_energy_eV": 1.35, "mean_phonon_energy_meV": 64, "huang_rhys_factor": 21.1, "classical_barrier_to_nonradiative_capture_eV": 1.0, "emission_peak_if_radiative_eV": 2.32, "emission_width_at_300_K_eV": 0.75}}, "ground_state": {"method": "r²SCAN", "program": "our DFT code", "energy_above_hull_meV_per_atom": 72, "magnetic_order": "none"}, "notes_on_the_results": {"notes": ["Aligned by the mean electrostatic potential, HSE06's valence-band top lies 0.86 eV below r²SCAN's, and its conduction-band bottom 0.37 eV above r²SCAN's, whose gap is 4.21 eV with the supercell's settings. Unless it is said below, a deep level stays put while those edges move, so its depth changes by that edge's shift.", "The formation energies and levels are from single points in our DFT code with r²SCAN, at the same k-point, on the structures that VASP relaxed: the perfect cell's and the defect's at charges of +1, 0 and −1. The elements' energies are our DFT code's too, as the chemical potentials are. The structures, the spins, the orbitals that decide which states count and the relaxation that follows a capture are VASP's. So are r²SCAN's own gap and band edges above, and the energy by which the perfect crystal traps a carrier, which therefore compares only roughly with the energies here.", "At a charge of +1, it has 4 O at 1.88 Å, where Ge had 4 O at 1.75 Å. At a charge of 0, with one unpaired electron and 78% of the atoms' spin on two O and one Sb, it has 4 O at 1.94 to 2.03 Å, where Ge had 4 O at 1.75 Å. At a charge of −1, it has 3 O at 1.93 to 2.00 Å, where Ge had 4 O at 1.75 Å (of which 1 O is now 2.75 Å away), and lies 0.4 Å off the site, and one O atom has moved 1.3 Å away from the defect's site.", "At a charge of 0 the defect can capture a hole from the valence-band top, which frees 3.66 eV. The atoms then move, by 3.7 amu^½ Å in mass-weighted distance, and give 1.35 eV to phonons, so the emission peaks at 2.32 eV. Of that relaxation, 0.36 eV is the correction for the cell's size, mostly for the ions' polarisation beyond it. The motion and its forces are only those within the cell. By the forces that set off that motion, the phonons' mean energy is 64 meV, and so the Huang–Rhys factor is 21. That makes the band 0.69 eV wide at half its height in the cold, and 0.75 eV at 300 K. The two states' parabolas cross 1.00 eV up, which is the classical barrier to capture without light. Any error in HSE06's gap passes into these energies. Stiff modes rule the phonons' mean energy, so the Huang–Rhys factor is a lower bound. The hole is taken from its band's edge, though by this method it first traps itself in this crystal, by 0.70 eV, which would lower the zero-phonon line by as much. In our tests in GaN, this method's emission peaks were 0.15 to 0.9 eV too low.", "O₂ is taken as no richer than at 1000 K and 1 bar, and all else is at 0 K. With the Fermi level less than 1.57 eV above the valence-band top its energy is below zero, so it would form until it had pushed the Fermi level back.", "The charge 0 is stable by only 0.08 eV, which is within this method's error, so it may not be stable at all. Only the nearest neighbours are listed, so longer bonds may be left out. HSE06 often makes so wide a gap too narrow, by a few tenths of an eV or, in the widest, by over 2 eV, so levels may lie further from one edge or both than is given, and one just inside the true gap may be missed. The edges' error also passes into the formation energies of charged states, and of those with a shallow or localised carrier.", "The remaining notes are on the crystal's structure and ground state.", "The crystal lies 72 meV per atom above another structure of this formula, one from the Materials Project in space group P4_2/mnm."]}, "run_times": {"this_property": ["Our DFT code, r²SCAN single point (12 atoms, 64 k-points): 4 s on 4 vCPUs (AMD EPYC 9R45).", "Our DFT code, HSE06 single point (12 atoms, 32 k-points): 11 s on 16 vCPUs (AMD EPYC).", "Our DFT code, r²SCAN single point with band energies (12 atoms, 108 k-points, bands at 4 k-points): 6 s on 4 vCPUs (Intel Xeon 6975P-C).", "Our DFT code, r²SCAN DFPT Γ-point phonons, permittivity and Born charges with their ground state (12 atoms, 64 k-points, further k-points of its own for the field's response): 24 s on 16 vCPUs (AMD EPYC).", "pydefect, finite-size charge corrections, 12 runs: 2 to 3 s each on 4 vCPUs, summing to 29 s.", "Our DFT code, r²SCAN single point, 4 runs (48 atoms, 1 k-point): from 12 s (charged cell) to 19 s (spin-polarised) on 4 vCPUs (Intel Xeon), summing to 68 s.", "Its runs, timed or not, include those on the perfect crystal, and any on an element, but not those behind its hull of competing phases."]}}